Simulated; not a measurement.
{"formula": "VBr2", "space_group": "R-3m", "property": "refractive index and optical absorption", "method": {"name": "r²SCAN+U+rVV10 by independent particles, moved to HSE06's gap, without excitons, local fields, phonons or spin–orbit coupling", "program": "dft", "known_error": "We have no test on magnets, and in our tests on 54 other crystals with direct gaps over 1.2 eV, it missed the refractive index measured below the gap by 3% on average."}, "notes": ["In a magnet one shift for all transitions is crude, and those within an ion's own shell, which colour many such crystals, are missing. Its magnetic order, with its orbitals, has less symmetry than the given structure, and so adds to any difference between polarisations. Domains, or warmth, would average that part out. Local fields would lower the index and the absorption most for light polarised perpendicular to its layers. In our tests on four layered semiconductors, that index less the one within the layers was 0.2 to 0.6 too high, so a large birefringence may be half the real one, and a small one many times too small or of the wrong sign.", "The onsets share the error of HSE06's gap. In our tests on 44 magnetic insulators of 3d metals, HSE06 missed the measured gap, mostly an edge of absorption, by 0.7 eV on average, and was usually too wide.", "The remaining notes are on the crystal's structure and ground state.", "A non-collinear magnetic order, of which none was calculated, may be lower.", "In our tests on five chlorides and bromides, the gap in r²SCAN with a U was up to 1.5 eV too narrow.", "r²SCAN+U+rVV10 can choose the wrong magnetic order, or give one to a crystal that really has none."], "caution": "Some of these results are doubtful; see the notes after them.", "structure": {"cell": {"a": 3.772, "c": 18.752}, "sites": [["V", "3a", 0, 0, 0], ["Br", "6c", 0, 0, 0.2531]], "relaxed_in": "r²SCAN+U+rVV10 (U = 1 eV on V)", "starting_structure": "a guess, made by putting other elements into another crystal's structure, and relaxing or resizing it with learned potentials"}, "values": {"refractive_index_at_long_wavelengths": 1.96, "electronic_permittivity": 3.86, "refractive_index_at_589_nm": 2.01, "refractive_index_at_589_nm_by_polarisation": {"across c": 2.03, "along c": 1.96}, "birefringence_at_long_wavelengths": 0.066, "birefringence_at_589_nm": 0.076, "abbe_number": 31, "onset_of_direct_absorption_at_1_per_μm_eV": 4.18, "onset_above_band_gap_eV": 0.17, "onset_of_direct_absorption_at_10_per_μm_eV": 5.38, "direct_absorption_at_589_nm_per_μm": 0, "efficiency_of_an_ideal_solar_cell_0.5_μm_thick_by_direct_absorption_percent": 0.0}, "ground_state": {"method": "r²SCAN+U+rVV10", "program": "dft", "energy_above_hull_meV_per_atom": 0, "magnetic_order": "antiferromagnetic"}, "notes_on_the_results": {"notes": ["Every transition is moved up by 1.01 eV, which makes the least direct gap 4.01 eV, as in HSE06. That is also its band gap.", "The transition across r²SCAN+U+rVV10's least direct gap is forbidden or nearly so: its Kane energy 2|p|²/m is under 0.01 eV. The first transition at that point whose mean Kane energy is 1 eV or more lies 2.29 eV higher.", "The polarisations' onsets lie close together: their spread, from where one reaches 1 per μm to where all do, is 0.02 eV.", "Up to 11 eV, the mean ε₂, smoothed by 0.1 eV, has peaks of 0.63 at 4.5 eV, 1.5 at 5.5 eV and 5.9 at 7.8 eV.", "The order of its spins splits polarisations that the given structure makes alike, so the spread of the onsets is unsure, and the birefringence may owe something to that order.", "The remaining notes are on the crystal's structure and ground state.", "In its magnetic order, a distortion strains the crystal by up to 0.4% and shifts atoms by up to 0.03 Å, which is averaged out in the structure that is given."]}, "run_times": {"this_property": ["HSE06 single point with band energies (12 atoms, 24 k-points, bands at 9 k-points, spin-polarised): 73 s on 16 vCPUs (Intel Xeon).", "r²SCAN+U+rVV10 single point with independent-particle optics (12 atoms, 128 k-points, 64-point k-mesh for the optics, 131 bands, k·p interpolation between the k-points, spin-polarised): 27 s on 16 vCPUs (AMD EPYC).", "r²SCAN+U+rVV10 single point with independent-particle optics (12 atoms, 128 k-points, 1 k-point for the optics, 45 empty bands, spin-polarised): 42 s on 16 vCPUs (Intel Xeon).", "Together these used 38 vCPU-minutes."]}}